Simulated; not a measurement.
{"formula": "RbCuC2", "space_group": "P4_2/mmc", "property": "refractive index and optical absorption", "method": {"name": "r²SCAN by independent particles, moved to HSE06's gap, without excitons, local fields, phonons or spin–orbit coupling", "program": "dft", "known_error": "In our tests on 54 crystals with direct gaps over 1.2 eV, it missed the refractive index measured below the gap by 3% on average, while Abbe numbers were about a quarter too high, and absorption near the edge was often only half the measured."}, "notes": ["Local fields, which are strong in a molecule or a molecular ion, would lower the index most along its bonds, and can halve the birefringence.", "The onsets share the error of HSE06's gap. In our tests on 80 compounds of Cu or Ag, HSE06 missed the measured gap by 0.35 eV on average, and was usually too narrow.", "The remaining notes are on the crystal's structure and ground state.", "In an intermetallic compound, boride, carbide or silicide of a transition metal, the gap in r²SCAN can be too wide as well as too narrow."], "structure": {"cell": {"a": 4.892, "c": 8.334}, "sites": [["Rb", "2e", 0, 0, 0.25], ["Cu", "2b", 0.5, 0.5, 0], ["C", "4k", 0.1274, 0.5, 0.5]], "relaxed_in": "r²SCAN", "starting_structure": "a measured one from the Crystallography Open Database"}, "values": {"refractive_index_at_long_wavelengths": 1.87, "electronic_permittivity": 3.49, "refractive_index_at_589_nm": 1.99, "refractive_index_at_589_nm_by_polarisation": {"across c": 2.12, "along c": 1.7}, "birefringence_at_long_wavelengths": 0.322, "birefringence_at_589_nm": 0.422, "abbe_number": 8.3, "onset_of_direct_absorption_at_1_per_μm_eV": 3.1, "onset_above_band_gap_eV": 0.01, "onset_of_direct_absorption_at_10_per_μm_eV": 3.35, "direct_absorption_at_589_nm_per_μm": 0, "efficiency_of_an_ideal_solar_cell_0.5_μm_thick_by_direct_absorption_percent": 3.4}, "ground_state": {"method": "r²SCAN", "program": "dft", "energy_above_hull_meV_per_atom": 264, "magnetic_order": "none"}, "notes_on_the_results": {"notes": ["Every transition is moved up by 1.07 eV, which makes the least direct gap 3.09 eV, as in HSE06. That is also its band gap.", "The transition across r²SCAN's least direct gap, at M, is allowed: its Kane energy 2|p|²/m is 2.12 eV, as a mean over polarisations (3.2 across c and 0.00 along c). That is summed over the 3 transitions within about 0.03 eV of the lowest.", "Some polarisation reaches 1 per μm at 3.09 eV, and at 3.74 eV all of them do, a spread of 0.64 eV. By axis, it is first reached at 3.09 eV across c and 3.74 eV along c.", "Up to 10 eV, the mean ε₂, smoothed by 0.1 eV, has peaks of 5.1 at 4.2 eV and 1.7 at 8.2 eV.", "Sunlight (AM1.5G) offers 1.4 mA/cm² above the band gap of 3.09 eV, of which a film 500 nm thick on a mirror, with no reflection at its front, absorbs 1.3. With only the radiative loss of a perfect absorber with that gap, a film's efficiency would be 3.4%."]}, "run_times": {"this_property": ["HSE06 single point with band energies (8 atoms, 75 k-points, bands at 4 k-points): 18 s on 16 vCPUs (AMD EPYC).", "r²SCAN single point with independent-particle optics (8 atoms, 96 k-points, 48-point k-mesh for the optics, 73 bands, k·p interpolation between the k-points): 16 s on 4 vCPUs (AMD EPYC).", "r²SCAN single point with independent-particle optics (8 atoms, 96 k-points, 1 k-point for the optics, 15 empty bands): 5 s on 4 vCPUs (AMD EPYC).", "Together these used 6.2 vCPU-minutes."]}}